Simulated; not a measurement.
{"formula": "NiZrBr6", "space_group": "P-31m", "property": "Bader charges", "method": {"name": "r²SCAN+U+rVV10 (U = 2.4 eV on Ni), with Bader's analysis of the density", "program": "our DFT code", "known_error": "In our tests on over 100 crystals, our DFT code's and VASP's mean charges of an element differed by 0.01 e in the median, and by about 0.3 e at most, in perchlorates, where our DFT code's match a calculation with all the electrons."}, "notes": ["A Bader charge is not an oxidation state: in a salt it's usually smaller, and in an alloy it also counts how the atoms share the space.", "Our own script averages the atoms' charges, and gives any maximum of the density on a bond between two like atoms of a non-metal or metalloid to those atoms.", "The remaining notes are on the crystal's structure and ground state.", "In our tests on five chlorides and bromides, the gap in r²SCAN with a U was up to 1.5 eV too narrow.", "r²SCAN+U+rVV10 can choose the wrong magnetic order, or give one to a crystal that really has none."], "values": {"mean_charges_e": {"Ni": 0.97, "Zr": 2.26, "Br": -0.54}, "mean_basin_volumes_Å3": {"Ni": 11.1, "Zr": 12.5, "Br": 35.1}}, "structure": {"cell": {"a": 6.578, "c": 6.271}, "sites": [["Ni", "1a", 0, 0, 0], ["Zr", "1b", 0, 0, 0.5], ["Br", "6k", 0.3148, 0, 0.2425]], "relaxed_in": "r²SCAN+U+rVV10 (U = 2.4 eV on Ni)", "starting_structure": "a calculated one from the Open Quantum Materials Database"}, "ground_state": {"method": "r²SCAN+U+rVV10", "program": "our DFT code", "energy_above_hull_meV_per_atom": 35, "magnetic_order": "antiferromagnetic"}, "run_times": {"this_property": ["Our DFT code, r²SCAN+U+rVV10 single point with Bader charges (16 atoms, 96 k-points, spin-polarised): 45 s on 16 vCPUs (Intel Xeon)."]}}